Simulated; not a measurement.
{"formula": "Sr3GaAl3", "space_group": "C2/m", "property": "optical response and colour of a metal", "method": {"name": "r²SCAN", "program": "dft", "known_error": "In our tests on 21 metals, its reflectance near 633 nm missed the measured one by 4 percentage points in the median, but by 19 to 28 in copper, TiN and AuAl₂, and in an earlier test by 38 in VN."}, "notes": ["The spectrum is that of independent particles, without local fields or spin–orbit coupling. The free electrons' damping isn't calculated, but taken as 0.1 eV. The transitions between bands are smeared by 0.1 eV, and their lifetimes, which would smooth peaks and dips, are left out.", "A reflectance is a flat surface's at normal incidence, and the colour is that of its mirror reflection in daylight. They and ε are means over polarisations. The film is free-standing and has that mean ε, and the sunlight is AM1.5G. The sphere is far smaller than the wavelength, and a value for a range is a mean over photon energy.", "The lowest plasmon is taken as the first energy at which ε₁ rises through zero with an ε₂ under 2, or under 5 if that zero is sharp. The strongest peak of energy loss can lie far higher. Over 8 eV ε₁ often grazes zero, so the plasmon can be many eV wide, and another zero could have counted. Its energy hasn't been tested against measurement."], "structure": {"cell": {"a": 12.368, "b": 4.396, "c": 15.952, "beta": 108.75}, "sites": [["Sr", "4i", 0.0126, 0, 0.3876], ["Sr", "4i", 0.1162, 0, 0.9228], ["Sr", "4i", 0.2424, 0, 0.234], ["Ga", "4i", 0.2851, 0, 0.6201], ["Al", "4i", 0.3119, 0, 0.462], ["Al", "4i", 0.4074, 0, 0.9226], ["Al", "4i", 0.4654, 0, 0.769]], "relaxed_in": "r²SCAN", "starting_structure": "a calculated one from the Alexandria database"}, "values": {"unscreened_plasma_energy_of_free_electrons_eV": 2.91, "least_unscreened_plasma_energy_over_polarisations_eV": 1.42, "polarisation_of_plasmon_and_onset": "in the direction in which the crystal conducts best", "lowest_plasmon_eV": 11.12, "interband_onset_eV": null, "reflectance_percent": {"450 nm": 49, "550 nm": 50, "633 nm": 50, "650 nm": 50}, "permittivity_at_633_nm": {"ε1": 0.41, "ε2": 16}, "interband_ε2": {"0.5 eV": 32, "0.75 eV": 27, "1 eV": 23, "1.25 eV": 20, "1.5 eV": 19, "2 eV": 16, "3 eV": 11, "5 eV": 4.6}, "colour_CIELAB": {"L*": 76, "a*": -1, "b*": 1, "C*": 1}, "sunlight_absorbed_by_an_opaque_piece_percent": 47, "daylight_through_a_10_nm_film_percent": 29, "width_of_hyperbolic_range_eV": 0.0, "absorption_of_a_small_sphere_in_water_um2_per_um3": {"400 to 700 nm": 19, "700 to 1350 nm": 7.0}, "mean_interband_ε2_from_800_to_2500_nm": 24}, "ground_state": {"method": "r²SCAN", "program": "dft", "energy_above_hull_meV_per_atom": 53, "magnetic_order": "none"}, "notes_on_the_results": {"notes": ["The free electrons' plasma energy is 2.91 eV (4.3 along b, 2.1 at 5° from a and 1.4 nearly perpendicular to the ab plane). The plasmon is given for light polarised in the direction in which the crystal conducts best. That polarisation's ε₁ first rises through zero at 1.53 eV, but with an ε₂ of 13 that is too damped to count as a plasmon. The lowest zero that is sharp, or has little loss, is the plasmon at 11.12 eV.", "For light polarised in the direction in which the crystal conducts best, the ε₂ of the transitions between bands is already over 1 at 0.3 eV, the lowest energy that is looked at, so no onset is given. A clear window, in which it stays under 1 just above the plasmon, is looked for only where the plasmon lies under 5 eV.", "At 633 nm, by axis, ε is −1.5 + 18i at 9° from c, 0.00 + 14i along b and 2.7 + 18i nearly perpendicular to the bc plane. Depending on the polarisation, the reflectance runs from 47 to 53%, a contrast of 6 points.", "The absorption of a small sphere of it in water has no strong, clear peak between 0.5 and 5 eV, but rises to 113 μm² per μm³ by 5 eV. The sphere's plasmon needs ε₁ near −3.5 and a small ε₂.", "From 1.85 eV to 3.28 eV, ε₁ is negative for one polarisation and positive for another, and that is the widest of several such stretches. But to count as hyperbolic it has to be larger in size than ε₂ in both, and no such range is 0.05 eV wide. Within that stretch it comes nearest at 2.96 eV, where ε is −7.4 + 15i nearly perpendicular to the ab plane and 1.5 + 9.8i at 6° from a."]}, "run_times": {"this_property": ["r²SCAN single point with independent-particle optics (14 atoms, 144 k-points, 195 bands, k·p interpolation between the k-points): 2.3 min on 16 vCPUs (Intel Xeon)."]}}